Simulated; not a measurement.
{"formula": "UN", "space_group": "R-3m", "property": "relaxed structure and ground state", "method": {"name": "r²SCAN+D4", "program": "dft", "in_general": "The crystal is relaxed with density functional theory in a plane-wave PAW code, using r²SCAN+D4, with spin. That is r²SCAN, a meta-GGA functional, with the D4 correction for dispersion forces. DFT starts from a learned potential's guess (PET-MAD or PET-OMat) where that lies near the starting structure, and from the starting structure too where the guess goes far. A few collinear magnetic orders are tried wherever a moment survives, and the relaxation keeps the starting symmetry unless such an order lowers it. All this is at 0 K, for perfectly ordered crystals, without zero-point energy, spin–orbit coupling or a Hubbard U. D4 adds an attraction between pairs of atoms, whose strength goes by their elements, their numbers of neighbours and their estimated charges, and a term for triples. For many elements the pairs' strength can change abruptly with the number of neighbours, which put steps of up to 40 meV per atom in the energies of their measured crystals as we scaled the cells. Such steps turned up with Be, Na, Mg, K, Ca, Cr, Mn, Fe, Co, Ni, Rb, Sr, Tc, Ru, Pd, In, Sn, Cs, Ba, Eu, Re, Os, Tl and Pb, though seldom with some of them. Smaller ones, of up to about 7 meV per atom, also turned up with some of the other elements, most often Mo and W.", "caveats": ["The moments on uranium are the spins alone, without the orbital moment, which opposes the spin and is usually as large or larger. The real moments on uranium, and their order, may be quite different, and in many such metals they vanish.", "Spin–orbit coupling, which is left out, splits the 5f bands of uranium, and DFT can miss strong correlation in them, so the real states at the Fermi level may be quite different.", "In our tests, r²SCAN's volumes for metals with moments on uranium ran from 4% too small to 7% too large."]}, "notes": ["The moments on uranium are the spins alone, without the orbital moment, which opposes the spin and is usually as large or larger. The real moments on uranium, and their order, may be quite different, and in many such metals they vanish.", "Uranium has no stable isotope, so this crystal is radioactive."], "caution": "Some of these results are doubtful; see the notes after them.", "values": {"volume_Å3_per_atom": 14.66, "density_g_per_cm3": 14.27, "formation_energy_eV_per_atom": -1.558, "band_gap_eV": 0.0, "magnetic_order": "antiferromagnetic", "net_spin_moment_μB_per_formula_unit": 0.0, "largest_atomic_spin_moment_μB": 1.52}, "structure": {"cell": {"a": 3.403, "c": 8.772}, "sites": [["U", "3a", 0, 0, 0], ["N", "3b", 0, 0, 0.5]], "relaxed_in": "r²SCAN+D4", "starting_structure": "a measured one from the Crystallography Open Database", "before_relaxation": {"space_group": "Fm-3m", "cell": {"a": 4.89}, "sites": [["U", "4a", 0, 0, 0], ["N", "4b", 0.5, 0.5, 0.5]]}}, "measured": ["Measured at an unlisted temperature, in space group Fm-3m: a = 4.890 Å (Monatshefte für Chemie 110, 1109, 1979; COD 1537957). The relaxed volume is 0.3% larger. The relaxed crystal is less symmetric than the measured one: its cell's shape differs by strains of up to 3.4%."], "notes_on_the_results": {"notes": ["Relaxed UN: space group R-3m, 2 atoms in the primitive cell, 14.66 Å³ per atom, 14.27 g/cm³", "The crystal began in space group Fm-3m with 2 atoms in the primitive cell, and lost some of that symmetry.", "Neighbours: U has 6 N at 2.45 Å and 12 U (6 at 3.40 and 6 at 3.52 Å) [UN₆ octahedron]. N has 6 U at 2.45 Å.", "Formation energy: −1.558 eV per atom, from α-U (space group Cmcm) and N₂ molecules.", "A partly filled 5f shell has several states in r²SCAN, and a calculation can end in one that is up to 0.1 eV per atom above the lowest, with another gap and another ranking of the magnetic orders. In our tests, r²SCAN's volumes for metals with moments on uranium ran from 4% too small to 7% too large. An order of the 5f electrons can distort a crystal far more here than it really does: in our tests in r²SCAN it strained a cubic one by 3.5%, where at most 0.07% has been measured. In our tests against measurement, r²SCAN bound U₂N₃ too strongly, by 0.12 to 0.15 eV per atom, though it had UN right.", "Magnetism: antiferromagnetic, with no net moment. Spins are parallel out to 3.40 Å, and opposed in all of the U–U pairs at 3.52 Å and in all at 4.90 Å. The spins form alternating (001) layers, 2.9 Å apart. In the usual cubic axes of the undistorted crystal, they are (111) layers. The pairs that N bridges at over 140° are U–N–U at 4.90 Å (180°), all opposed. The moments within atomic spheres, whose radii are about 0.4 of each atom's shortest bond and so grow with it, are U ±1.52 μB.", "This is the lowest state found from seven collinear starts. On the structure relaxed from parallel spins, rougher runs with fewer k-points give the states these energies in meV per U, by the share of U–U pairs that are opposed: parallel, 0; this order (half at 3.44 Å and all at 4.87 Å), +17.6; 1/3 at 3.44 Å and 1/3 at 4.87 Å, +36; 1/4 at 3.44 Å and half at 4.87 Å, +48. With each relaxed and with the full k-points, this state lies 10.6 meV per U below parallel spins. The list leaves out further states, from +80 up.", "This order ends lower than in the list, after a relaxation that strains the crystal by up to 3.9%.", "Band gap (r²SCAN+D4): none, so it is a metal. The density of states at the Fermi level, averaged over about 0.1 eV, is 0.62 per eV per atom. Spin–orbit coupling, which is left out, splits the 5f bands of uranium, and DFT can miss strong correlation in them, so the real states at the Fermi level may be quite different."], "on_the_method": {"caveats": ["An order of the 5f electrons can distort a crystal far more here than it really does: in our tests in r²SCAN it strained a cubic one by 3.5%, where at most 0.07% has been measured.", "In our tests against measurement, r²SCAN bound U₂N₃ too strongly, by 0.12 to 0.15 eV per atom, though it had UN right."]}}, "run_times": {"this_calculation": ["r²SCAN+D4 single point, 9 runs: from 2 s (2 atoms, 7×7×7 k-mesh, spin-polarised) to 19 s (8 atoms, 432 k-points, spin-polarised, light settings) on 4 vCPUs (AMD EPYC), summing to 79 s.", "r²SCAN+D4 relaxation, 3 runs (2 atoms, spin-polarised): from 17 s (15×15×15 k-mesh, 5 steps) to 32 s (20×20×20 k-mesh, 5 steps) on 4 vCPUs (AMD EPYC), summing to 71 s.", "r²SCAN+D4 relaxation, 3 runs (spin-polarised): from 23 s (4 atoms, 864 k-points, 6 steps) to 66 s (4 atoms, 4,000 k-points, 4 steps) on 16 vCPUs, summing to 2.2 min.", "r²SCAN+D4 single point with band energies (4 atoms, 4,000 k-points, bands at 396 k-points, spin-polarised): 24 s on 16 vCPUs (AMD EPYC).", "Together these used 52 vCPU-minutes."]}}